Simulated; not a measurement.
{"material": "amorphous SiO₂/largely crystalline HfO₂ with an oxide layer of 75% Be and 25% In", "family": "dipole layers between amorphous silica and largely crystalline hafnia", "design": {"dopant": "In", "codopant": "Be", "share": 75}, "added_cations_1e14_per_cm2": {"Be": 5.44, "In": 1.81}, "method": "Learned potentials made this structure. NEP89 quenched the two films, and PET-MAD relaxed them, and then, with every mass set to 25 u, melted the middle of the stack at 5000 K, held it at 3200 K for 4.5 ps, cooled it to 1400 K in 9 ps and then to 100 K, and relaxed it. r²SCAN at 500 eV (PAW, Γ point, dipole correction) then relaxed it for up to 12 steps, towards 0.12 eV/Å. Atoms tagged 0 stayed where the potentials put them, and those tagged 2 moved as one body. The undoped stacks' and crystalline oxides' values were calculated beforehand in the DFT code, with the same PAW files. A threshold shift is the vacuum step of a blank, which is the same stack with a layer of HfO₂, less this stack's.", "check_against_measurements": "This method missed its check: for six elements, differences between mean shifts were 0.32 V off, where 0.25 was allowed and predicting no change gives 0.44. That supports a large change's direction, and not its size. The other quantities are unchecked. No measured shift was compared for Be. No measured shift was compared for In.", "limits": "There is no silicon channel, gate metal or fixed charge, and the layer was put at the interface by hand. The potentials have no explicit long-range electrostatics. PET-MAD's energies favour large dipoles more than r²SCAN's do, so it probably exaggerates differences between layers. The slab's free faces can set its gap. The melt's height is fixed by an assumed volume for each oxide, which the added thickness mostly repeats.", "note": "This is one small glass. Its step scatters from glass to glass by 0.6 to 1.2 V, depending on the layer, so only the mean of many is a prediction. A state's shares are as the DFT code divides it among the atoms, and another division would give other shares.", "zero_of_the_shifts": "The blank only adds HfO₂ to HfO₂, which should shift nothing, yet its vacuum step lies 0.26 ± 0.05 V from that of the stack with no layer, for an unknown cause. So the zero of these shifts is unsure by about that much, and those from the blank were mostly more negative than the measured ones.", "threshold_shift_of_all_cells_V": {"mean": 0.143, "standard_error": 0.076, "cells": 128, "mean_from_the_stack_with_no_layer": 0.407}, "r2SCAN": {"vacuum_step_hafnia_less_silica_eV": -1.67, "slab_gap_eV": 3.613, "highest_filled_state_shares": {"Si": 0.02, "O": 0.95, "Hf": 0.01, "Be": 0.02, "In": 0.01}, "lowest_empty_state_shares": {"Si": 0.0, "O": 0.47, "Hf": 0.19, "Be": 0.03, "In": 0.3}, "threshold_shift_V": -0.247, "largest_force_left_eV_per_angstrom": 0.072, "dopants": {"Be": {"effective_coordination_number": 3.13, "oxygen_bond_angstrom": 1.573, "share_of_its_oxygens_on_Si": 0.32, "share_of_its_oxygens_on_Hf": 0.68}, "In": {"effective_coordination_number": 5.02, "oxygen_bond_angstrom": 2.166, "share_of_its_oxygens_on_Si": 0.11, "share_of_its_oxygens_on_Hf": 0.78}}, "Si_O_Si_bridges": 44, "oxygens_on_one_Si": 8, "O_O_bonds": 0}, "structure_from_the_learned_potentials": {"cell_angstrom": [10.5, 10.5, 28.0], "elements": "Si Si O O Si O Si O O O O O Si O O O Si O O O O Si O O Si O O O O O Si O O O O O O Si O O Si O O O Si O O O O O O Si O Si O O O Si O Si Si O Si Si Si Si Si O Si O Si O O O O Hf O Hf O O Hf O O Hf Hf Hf O Hf Hf O Hf O O O O O O O O Hf Hf O O O Hf Hf O Hf O O O O O Hf O O Hf Hf O O O Hf O O O O O Hf O O O Hf Hf O O O O Hf Hf Hf O O O O O O Be O O O O O Be In O Be Be Be O Be In", "tags": "11101100101010010100111100111001100011101110011100100000011110100000011022212222111112112111122221212221221222112112221111211121112221221121212111111111111111111", "positions_angstrom": [[9.407, 7.003, 11.581], [0.369, 4.521, 13.017], [9.686, 7.457, 10.037], [8.092, 8.083, 7.781], [0.267, 2.962, 9.097], [7.971, 6.228, 11.419], [3.524, 4.917, 7.807], [3.116, 3.634, 6.862], [1.629, 9.716, 10.331], [4.098, 6.416, 5.315], [3.843, 3.288, 11.255], [0.769, 2.7, 5.886], [0.7, 9.639, 11.729], [2.774, 8.664, 6.285], [2.64, 6.227, 7.448], [6.923, 1.247, 10.062], [5.498, 5.743, 5.947], [1.097, 4.055, 10.058], [1.29, 6.825, 5.359], [4.812, 10.078, 5.879], [3.928, 8.391, 10.446], [2.228, 3.502, 11.207], [10.191, 5.874, 12.451], [4.193, 0.447, 10.625], [6.309, 0.128, 6.073], [5.06, 5.32, 7.454], [5.54, 7.515, 12.548], [2.737, 8.797, 14.926], [3.637, 4.664, 9.367], [6.863, 2.955, 7.516], [2.055, 2.389, 6.842], [5.089, 2.446, 8.998], [1.743, 9.644, 12.88], [10.346, 6.828, 7.7], [1.585, 2.335, 8.4], [8.13, 5.674, 8.794], [1.624, 2.022, 11.539], [5.789, 0.513, 11.089], [5.776, 1.228, 12.504], [6.619, 6.899, 5.891], [10.498, 1.914, 11.632], [9.871, 2.15, 10.156], [6.05, 7.046, 9.936], [3.594, 10.123, 8.314], [2.75, 7.057, 6.054], [9.851, 5.366, 17.239], [6.197, 4.446, 10.33], [6.29, 9.467, 11.024], [6.418, 1.572, 5.314], [9.166, 7.465, 5.459], [10.058, 3.137, 12.629], [3.431, 10.082, 6.708], [10.021, 4.987, 5.949], [7.791, 7.989, 6.174], [2.642, 0.963, 6.344], [6.151, 4.342, 5.34], [6.517, 0.387, 7.658], [4.221, 9.113, 15.3], [10.139, 0.382, 11.941], [3.278, 9.797, 9.927], [4.797, 3.674, 9.989], [9.66, 3.036, 7.869], [7.061, 5.804, 10.105], [9.029, 7.041, 8.62], [10.364, 6.546, 6.089], [6.956, 3.012, 5.883], [6.589, 1.735, 8.544], [8.534, 3.008, 5.487], [9.867, 3.431, 6.294], [2.031, 5.959, 16.696], [5.429, 8.079, 11.058], [7.341, 9.453, 5.62], [5.987, 7.374, 22.68], [8.379, 9.123, 20.673], [3.179, 0.374, 22.628], [9.267, 9.016, 14.652], [5.658, 2.124, 20.869], [9.796, 0.37, 21.158], [5.986, 0.374, 22.68], [3.13, 9.125, 20.671], [0.464, 7.252, 17.379], [9.986, 8.428, 12.27], [1.568, 4.042, 18.294], [7.721, 2.223, 18.703], [1.638, 4.082, 16.202], [7.131, 9.123, 22.258], [1.892, 7.257, 18.863], [8.815, 5.826, 15.267], [4.545, 7.374, 21.153], [9.13, 9.328, 16.801], [2.857, 9.096, 18.563], [0.058, 2.775, 16.681], [4.799, 0.069, 14.847], [5.658, 5.623, 20.868], [3.129, 2.125, 20.671], [0.737, 0.371, 22.684], [3.129, 5.627, 20.671], [8.386, 1.657, 16.852], [8.427, 3.875, 22.632], [8.189, 5.682, 18.505], [1.882, 5.621, 22.258], [5.986, 3.875, 22.682], [0.407, 9.122, 20.87], [3.347, 3.11, 16.508], [7.132, 5.623, 22.259], [1.882, 2.122, 22.258], [5.441, 7.982, 15.147], [7.131, 2.123, 22.259], [0.737, 3.872, 22.686], [3.178, 3.874, 22.626], [7.422, 6.313, 16.632], [4.075, 8.912, 16.97], [8.379, 2.125, 20.674], [5.677, 7.468, 17.254], [0.373, 10.289, 15.104], [3.179, 7.374, 22.63], [9.795, 7.372, 21.159], [4.546, 3.875, 21.154], [4.273, 0.231, 19.024], [6.958, 4.041, 18.169], [4.354, 7.41, 18.958], [3.172, 5.644, 18.491], [0.407, 5.622, 20.872], [5.824, 2.419, 14.947], [10.231, 7.318, 15.463], [9.57, 7.411, 18.914], [0.406, 2.122, 20.873], [3.462, 2.116, 18.405], [4.188, 3.903, 19.068], [1.15, 9.16, 17.472], [0.739, 7.372, 22.683], [1.884, 9.12, 22.257], [9.795, 3.871, 21.159], [7.83, 10.219, 14.465], [8.428, 7.374, 22.633], [8.428, 0.372, 22.631], [5.602, 1.79, 17.67], [8.116, 9.244, 18.581], [4.546, 0.375, 21.155], [0.111, 0.408, 17.133], [5.657, 9.125, 20.868], [9.609, 0.342, 18.945], [8.379, 5.626, 20.673], [4.754, 5.642, 17.063], [9.341, 3.731, 19.062], [0.408, 4.67, 14.625], [5.735, 0.255, 18.335], [1.902, 4.457, 12.489], [7.914, 7.329, 14.144], [1.92, 0.918, 17.998], [7.008, 0.405, 19.247], [8.323, 3.927, 15.322], [9.06, 2.862, 16.066], [5.543, 3.732, 16.514], [6.432, 9.592, 17.342], [10.484, 3.884, 18.056], [1.652, 9.651, 14.357], [5.26, 1.378, 13.889], [7.038, 7.433, 18.79], [6.336, 7.624, 13.832], [6.698, 0.68, 15.82]]}, "structure_after_r2SCAN": {"cell_angstrom": [10.5, 10.5, 28.0], "elements": "Si Si O O Si O Si O O O O O Si O O O Si O O O O Si O O Si O O O O O Si O O O O O O Si O O Si O O O Si O O O O O O Si O Si O O O Si O Si Si O Si Si Si Si Si O Si O Si O O O O Hf O Hf O O Hf O O Hf Hf Hf O Hf Hf O Hf O O O O O O O O Hf Hf O O O Hf Hf O Hf O O O O O Hf O O Hf Hf O O O Hf O O O O O Hf O O O Hf Hf O O O O Hf Hf Hf O O O O O O Be O O O O O Be In O Be Be Be O Be In", "tags": "11101100101010010100111100111001100011101110011100100000011110100000011022212222111112112111122221212221221222112112221111211121112221221121212111111111111111111", "positions_angstrom": [[9.458, 6.86, 11.596], [0.437, 4.327, 12.986], [9.682, 7.402, 10.063], [8.092, 8.083, 7.781], [0.254, 2.916, 9.095], [8.017, 6.096, 11.413], [3.524, 4.917, 7.807], [3.116, 3.634, 6.862], [1.691, 9.593, 10.272], [4.098, 6.416, 5.315], [3.873, 3.191, 11.213], [0.769, 2.7, 5.886], [0.813, 9.489, 11.683], [2.774, 8.664, 6.285], [2.64, 6.227, 7.448], [6.955, 1.27, 10.05], [5.498, 5.743, 5.947], [1.075, 3.983, 10.095], [1.29, 6.825, 5.359], [4.812, 10.078, 5.879], [4.008, 8.343, 10.434], [2.259, 3.373, 11.162], [10.217, 5.674, 12.444], [4.253, 0.386, 10.611], [6.309, 0.128, 6.073], [5.06, 5.32, 7.454], [5.715, 7.506, 12.501], [2.98, 8.554, 14.762], [3.636, 4.638, 9.365], [6.863, 2.955, 7.516], [2.055, 2.389, 6.842], [5.076, 2.408, 8.96], [1.901, 9.552, 12.794], [10.346, 6.828, 7.7], [1.585, 2.335, 8.4], [8.13, 5.674, 8.794], [1.669, 1.876, 11.438], [5.854, 0.456, 11.041], [5.863, 1.104, 12.479], [6.619, 6.899, 5.891], [10.547, 1.743, 11.573], [9.891, 2.024, 10.119], [6.104, 6.992, 9.909], [3.594, 10.123, 8.314], [2.75, 7.057, 6.054], [10.123, 5.102, 17.166], [6.203, 4.393, 10.312], [6.384, 9.427, 10.904], [6.418, 1.572, 5.314], [9.166, 7.465, 5.459], [10.134, 2.937, 12.618], [3.431, 10.082, 6.708], [10.021, 4.987, 5.949], [7.791, 7.989, 6.174], [2.642, 0.963, 6.344], [6.151, 4.342, 5.34], [6.517, 0.387, 7.658], [4.448, 8.857, 15.208], [10.22, 0.203, 11.88], [3.339, 9.739, 9.91], [4.802, 3.632, 9.957], [9.66, 3.036, 7.869], [7.085, 5.739, 10.096], [9.029, 7.041, 8.62], [10.364, 6.546, 6.089], [6.956, 3.012, 5.883], [6.589, 1.735, 8.544], [8.534, 3.008, 5.487], [9.867, 3.431, 6.294], [2.308, 5.687, 16.57], [5.522, 8.052, 11.013], [7.341, 9.453, 5.62], [6.255, 7.101, 22.579], [8.647, 8.85, 20.572], [3.448, 0.1, 22.526], [9.5, 8.801, 14.58], [5.926, 1.85, 20.768], [10.064, 0.096, 21.057], [6.254, 0.101, 22.579], [3.398, 8.851, 20.569], [0.746, 6.959, 17.29], [10.168, 8.24, 12.291], [1.818, 3.794, 18.158], [7.974, 1.968, 18.625], [1.889, 3.818, 16.082], [7.399, 8.85, 22.156], [2.168, 6.985, 18.756], [9.037, 5.6, 15.162], [4.813, 7.1, 21.052], [9.34, 9.138, 16.7], [3.091, 8.86, 18.463], [0.306, 2.52, 16.57], [5.013, -0.167, 14.809], [5.926, 5.35, 20.767], [3.397, 1.851, 20.57], [1.006, 0.097, 22.582], [3.397, 5.353, 20.57], [8.645, 1.401, 16.775], [8.696, 3.601, 22.531], [8.457, 5.434, 18.416], [2.151, 5.347, 22.157], [6.255, 3.601, 22.581], [0.676, 8.849, 20.769], [3.596, 2.848, 16.401], [7.4, 5.349, 22.157], [2.15, 1.848, 22.157], [5.695, 7.758, 15.075], [7.4, 1.849, 22.157], [1.005, 3.598, 22.585], [3.446, 3.6, 22.525], [7.697, 6.108, 16.562], [4.279, 8.622, 16.866], [8.647, 1.851, 20.573], [5.938, 7.225, 17.179], [0.623, 10.06, 15.038], [3.447, 7.1, 22.528], [10.063, 7.098, 21.057], [4.814, 3.601, 21.053], [4.552, -0.048, 18.926], [7.214, 3.804, 18.131], [4.622, 7.146, 18.863], [3.453, 5.382, 18.373], [0.675, 5.348, 20.77], [6.078, 2.164, 14.892], [10.43, 7.093, 15.407], [9.835, 7.155, 18.812], [0.674, 1.848, 20.772], [3.749, 1.846, 18.278], [4.441, 3.63, 18.962], [1.37, 8.885, 17.387], [1.007, 7.098, 22.582], [2.152, 8.847, 22.156], [10.063, 3.598, 21.058], [8.042, 9.971, 14.352], [8.696, 7.1, 22.532], [8.696, 0.099, 22.53], [5.87, 1.538, 17.595], [8.371, 8.98, 18.491], [4.814, 0.102, 21.054], [0.366, 0.156, 17.052], [5.925, 8.851, 20.766], [9.883, 0.064, 18.866], [8.647, 5.352, 20.572], [5.035, 5.386, 16.963], [9.616, 3.444, 18.96], [0.5, 4.466, 14.595], [6.005, -0.002, 18.252], [1.968, 4.274, 12.488], [8.135, 7.115, 14.029], [2.213, 0.606, 17.912], [7.277, 0.143, 19.159], [8.47, 3.713, 15.369], [9.288, 2.622, 16.002], [5.872, 3.505, 16.418], [6.669, 9.327, 17.265], [10.736, 3.642, 17.934], [1.889, 9.447, 14.266], [5.428, 1.152, 13.886], [7.295, 7.174, 18.722], [6.569, 7.484, 13.752], [6.953, 0.42, 15.747]]}, "run_times": ["melt and quench of 2 cells with the learned potential PET-MAD, 64 runs (161 atoms): 4,097 to 6,039 s each on 4 vCPUs (AMD EPYC).", "r²SCAN relaxation, 128 runs (161 atoms): 120 to 942 s each on 16 vCPUs (AMD EPYC, Intel Xeon).", "HSE06 single point, 4 runs (161 atoms): 430 to 622 s each on 16 vCPUs (AMD EPYC)."]}